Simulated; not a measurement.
{"formula": "RbNa2TmF6", "space_group": "R3", "property": "point defect", "of": {"defect": "Ho on Na's site", "site": ["Na", "3a", 0, 0, 0.2176]}, "method": {"name": "r²SCAN supercell at one k-point, searched from several starting structures in PBEsol, relaxed in VASP, given its energies by single points in our DFT code, corrected for its size, and set against HSE06's band edges, with the 4f electrons of Ho held in the core, as many as Ho³⁺ has", "program": "VASP 6.6.1 for the supercells' structures, with our DFT code for their energies, our DFT code for the band edges and the permittivity, and pydefect 0.10.1 for the correction", "known_error": "This sort of defect wasn't checked systematically, but donors' levels deeper than 0.1 eV were 0.4 eV from measured ones on average, and anion vacancies' 0.6 eV; any level at which the 4f shell of Ho gains or loses an electron is missing, and so is any charge that needs one; formation energies were 0.5 eV off for Schottky and Frenkel pairs, nearly all in halides, and a like calculation of neutral oxygen vacancies was 0.8 eV off. All those tests but the oxygen vacancies' had VASP's energies for the supercells, and not our DFT code's. The cells weren't relaxed again in our DFT code, which would usually change the energies only slightly. A capture's relaxation and emission peak are more sensitive to that."}, "notes": ["Aligned by the mean electrostatic potential, HSE06's valence-band top lies 1.05 eV below r²SCAN's, and its conduction-band bottom 0.28 eV above r²SCAN's, whose gap is 7.19 eV with the supercell's settings. The 4f electrons of Tm are held in the core, so any band edge, level or trapping that they would bring is left out. Unless it is said below, a deep level stays put while those edges move, so its depth changes by that edge's shift.", "The remaining notes are on the crystal's structure and ground state.", "Tm is calculated as trivalent, with its 4f electrons held in the core, so their moment and levels are left out. Its PAW file is pslibrary's, regenerated with an added f projector that was set by agreement with VASP.", "Tm's empty 4f level may really lie below the conduction band, and narrow the gap.", "The gap in r²SCAN is usually too narrow, unless a real 4f level lies inside it."], "caution": "Some of these results are doubtful; see the notes after them.", "structure": {"cell": {"a": 5.939, "c": 15.835}, "sites": [["Rb", "3a", 0, 0, 0], ["Na", "3a", 0, 0, 0.2176], ["Na", "3a", 0, 0, 0.7309], ["Tm", "3a", 0, 0, 0.5267], ["F", "9b", 0.0112, 0.3436, 0.1335], ["F", "9b", 0.1182, 0.7482, 0.2845]], "relaxed_in": "r²SCAN", "starting_structure": "a calculated one from the Alexandria database"}, "values": {"host_band_gap_eV": 8.53, "stable_charges": [2, 1, 0, -1], "transition_levels": [{"charges": "+2/+1", "above_valence_band_eV": 6.94, "below_conduction_band_eV": 1.58}, {"charges": "+1/0", "above_valence_band_eV": 6.98, "below_conduction_band_eV": 1.54}, {"charges": "0/-1", "above_valence_band_eV": 8.48, "below_conduction_band_eV": 0.05}], "formation_energy_with_fermi_level_at_valence_band_top_eV": {"+2": -12.19, "+1": -5.24, "0": 1.74, "-1": 10.22, "-2": 19.46}, "formation_energy_with_fermi_level_in_mid_gap_eV": -3.66, "growth_for_these_energies": {"favours_the_defect": "most", "chemical_potentials_from_elements_at_0_K_eV": {"Ho": -0.7, "Na": 0.0}, "in_equilibrium_with": ["the phases into which the crystal would decompose, in its place", "elemental Na", "solid NaF from the Materials Project", "solid NaHoF₄ (structure by analogy)"]}, "unpaired_electrons_outside_4f_shells": {"+2": 0, "+1": 1, "0": 0, "-1": 1}, "capture_of_a_carrier": {"charge_before": 1, "captures": "hole", "zero_phonon_line_eV": 6.94, "relaxation_energy_eV": 1.77, "mean_phonon_energy_meV": 33, "huang_rhys_factor": 53.1, "classical_barrier_to_nonradiative_capture_eV": 3.79, "emission_peak_if_radiative_eV": 5.17, "emission_width_at_300_K_eV": 0.76}}, "ground_state": {"method": "r²SCAN", "program": "our DFT code", "energy_above_hull_meV_per_atom": 58, "magnetic_order_without_4f_moments": "none"}, "notes_on_the_results": {"notes": ["Charges from +2 to −2 were calculated, in a supercell of 60 atoms whose images lie 10.5 Å apart. There, at one mean-value k-point, away from Γ, VASP relaxed 21 defect structures with PBEsol, and then, with r²SCAN, the best at each charge that the defect held. A relaxation stops, often at its first step in the second functional, once it is predicted to gain under 4 meV more in the first or 8 meV in the second, and that gain is counted. One that runs out of steps may have up to 50 meV left. The size correction (after Kumagai and Oba) uses a static permittivity of 4.9 to 5.9 by axis. Of two sites it is on the one that is lowest at a charge of +2, by 0.17 eV in PBEsol. Its other charges were started only there, and on another site its levels may differ.", "The formation energies and levels are from single points in our DFT code with r²SCAN, at the same k-point, on the structures that VASP relaxed: the perfect cell's and the defect's at charges of +2, +1, 0, −1 and −2. The elements' energies are our DFT code's too, as the chemical potentials are. The structures, the spins, the orbitals that decide which states count and the relaxation that follows a capture are VASP's. So are r²SCAN's own gap and band edges above, and the energy by which the perfect crystal traps a carrier, which therefore compares only roughly with the energies here. Our DFT code holds the 4f electrons of Ho and Tm in the core too, with an f projector that was set by agreement with VASP.", "At a charge of +2, it has 6 F at 2.13 to 2.22 Å, where Na had 6 F at 2.21 to 2.41 Å. At a charge of +1, with one unpaired electron and 58% of the atoms' spin on one Ho, it has 6 F at 2.14 to 2.34 Å, where Na had 6 F at 2.21 to 2.41 Å. At a charge of 0, it has 6 F at 2.17 to 2.31 Å, where Na had 6 F at 2.21 to 2.41 Å, and one F atom has moved 2.6 Å off its site. At a charge of −1, with one unpaired electron and 86% of the atoms' spin on one Ho and two Tm, it has 6 F at 2.21 to 2.42 Å, where Na had 6 F at 2.21 to 2.41 Å, and one F atom has moved 2.6 Å off its site.", "At a charge of −2 it or the atoms near it can rearrange, but the best such structure that was found misses being stable by 0.71 eV where it comes nearest: it has 6 F at 2.22 to 2.47 Å, where Na had 6 F at 2.21 to 2.41 Å, and lies 0.3 Å off the site, and 2 F atoms have moved 2.1 to 2.7 Å off their sites.", "These energies put the crystal 58 meV per atom above its competing phases of other formulas, so it is taken as level with them, which narrows the chemical potentials' range or fixes them.", "At a charge of +1 the defect can capture a hole from the valence-band top, which frees 6.94 eV. The atoms then move, and give 1.77 eV to phonons, so the emission peaks at 5.17 eV. Of that relaxation, 0.62 eV is the correction for the cell's size, mostly for the ions' polarisation beyond it. The motion and its forces are only those within the cell. By the forces that set off that motion, the phonons' mean energy is 33 meV, and so the Huang–Rhys factor is 53. That makes the band 0.57 eV wide at half its height in the cold, and 0.76 eV at 300 K. The two states' parabolas cross 3.8 eV up, which is the classical barrier to capture without light. Any error in HSE06's gap passes into these energies. Stiff modes rule the phonons' mean energy, so the Huang–Rhys factor is a lower bound. This isn't the light of a transition within Ho's own d or f shells, which wasn't calculated. The hole is taken from its band's edge, though by this method it first traps itself in this crystal, by 1.99 eV, which would lower the zero-phonon line by as much. In our tests in GaN, this method's emission peaks were 0.15 to 0.9 eV too low.", "At a charge of −2 at least one starting structure didn't settle, or rearranged the whole cell, and is left out. The 4f electrons of Ho are held in the core, so any band edge, level or trapping that they would bring is left out.", "F₂ is taken as no richer than at 1000 K and 1 bar, and all else is at 0 K. With the Fermi level less than 6.09 eV above the valence-band top its energy is below zero, so it would form until it had pushed the Fermi level back. No growth is in equilibrium with so unstable a crystal. Its own atoms' chemical potentials are on average 0.06 eV higher than those that are used, and one element's may be many times that, which would shift the formation energies, but not the levels.", "The size correction reaches 1.6 eV, so the energy at a charge of +2 is less sure. The level (0/−1) lies inside r²SCAN's own conduction band, and would leave the gap if it moved with that edge to HSE06's. The level (0/−1) lies so near the conduction-band bottom that the charge −1 may not be stable. The charge +1 is stable by only 0.02 eV, which is within this method's error, so it may not be stable at all. Only the nearest neighbours are listed, so longer bonds may be left out. HSE06 often makes so wide a gap too narrow, by a few tenths of an eV or, in the widest, by over 2 eV, so levels may lie further from one edge or both than is given, and one just inside the true gap may be missed. The edges' error also passes into the formation energies of charged states, and of those with a shallow or localised carrier."]}, "run_times": {"this_property": ["Our DFT code, r²SCAN single point (10 atoms, 4×4×4 k-mesh): 9 s on 4 vCPUs (Intel Xeon).", "Our DFT code, HSE06 single point with band energies (10 atoms, 50 k-points, bands at 1 k-point): 34 s on 16 vCPUs (Intel Xeon).", "Our DFT code, r²SCAN single point with band energies (10 atoms, 5×5×5 k-mesh, bands at 4 k-points): 14 s on 4 vCPUs (Intel Xeon).", "Our DFT code, r²SCAN DFPT Γ-point phonons, permittivity and Born charges with their ground state (10 atoms, 4×4×4 k-mesh): 2.7 min on 16 vCPUs (Intel Xeon).", "pydefect, finite-size charge corrections, 25 runs: 2 to 4 s each on 4 vCPUs, summing to 56 s.", "Our DFT code, r²SCAN single point, 6 runs (60 atoms, 1 k-point): from 17 s (charged cell) to 32 s (spin-polarised, charged cell) on 16 vCPUs (Intel Xeon), summing to 2.3 min.", "Its runs, timed or not, include those on the perfect crystal, and any on an element, but not those behind its hull of competing phases."]}}